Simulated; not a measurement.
{"material": "Mg₂La on ZnO(0001)", "family": "contacts to zinc oxide and gallium oxide", "design": {"semiconductor": "ZnO", "face": "(0001)", "contact": "Mg2La"}, "name": "Mg₂La on ZnO(0001)", "semiconductor": "ZnO", "semiconductor_face": "(0001)", "contact": "Mg2La", "contact_structure": "relaxed from COD 2206344", "contact_space_group": "Fd-3m", "spin": "none, so any magnetic order is left out", "terminating_element": null, "segregated_element": null, "method": "Periodic cells of alternating semiconductor and contact, each with two interfaces and its own orientation of the contact, which takes the strain. The learned potential PET-MAD chose each cell's endings and arrangement. Our DFT code then relaxed all but the semiconductor's middle in r²SCAN (PAW, 480 eV). A barrier joins r²SCAN's Fermi level to the bulk's HSE06 band edges through the electrostatic potential in that middle, with spin–orbit coupling in the valence edge. It is the named face's, and the interface energy is the mean of that face's and the opposite one's. The interface energy is against the bulk semiconductor and the strained contact, whose strain energy is the learned potential's, at the chemical potentials given, which are in the middle of any range that is left free, and against the pure element for any added atoms. That with no reservoir has each cell at the potentials that favour it least, of those that the two crystals allow. A relaxation has settled once its forces are under 0.12 eV/Å and the next step promises under 0.03 eV, or once they are under 0.35 eV/Å and two steps have gained under 0.03 eV.", "check_against_measurements": {"summary": "This method failed its comparison with measurements on such contacts. Against published electron barriers of 28 contacts on ZnO and β-Ga₂O₃, it was 0.57 eV off (root mean square), and 0.28 eV too low on average. The difference between two contacts was 0.75 eV off, which is worse than the 0.25 eV of predicting none, as it makes barriers vary with the metal far more than measured ones do. Compounds and interface energies are unchecked. That comparison came before the search was made to favour stoichiometric faces, and a rerun of most of its cases was still worse than predicting none. The calculated gaps of ZnO and β-Ga₂O₃ are only 2.50 and 4.19 eV, against a measured 3.35 (as quoted in Allen's thesis, University of Canterbury, 2008) and 4.88 (as quoted by Mock et al., Physical Review B 96, 245205, 2017), so hole barriers are probably too low. So these values are this method's, and aren't known to be a real contact's.", "properties": {}}, "notes": ["on this polar face the barrier is rough, as the potential's slope in the semiconductor's middle is followed in a straight line to the face", "every interface is clean and at 0 K; the search lets the outer 3 to 4 Å of each crystal mix, which for a reactive metal can take up most or all of the contact, as that may be only 11 Å thick", "the search is short and can miss the lowest arrangement, and the barriers have no image lowering or band bending", "the k-mesh is shifted to leave out the zone's centre, so states at a band's very edge aren't sampled; a negative barrier means that the Fermi level lies in the band, and its size is rough", "VASP supplied the band edges' small steps from the k-mesh to the true extrema, and the spin–orbit shift", "in choosing the cells, any more or less O than a stoichiometric face has was priced at whichever end of the semiconductor's range of chemical potentials favours it least", "the search could add or remove outer atoms, so the element that meets the contact needn't be the one that usually ends this face"], "caution": "Some of these results are doubtful; see the notes after them.", "electron_barrier_eV": 0.12, "hole_barrier_eV": 2.38, "hse06_band_gap_eV": 2.5, "interface_energy_J_per_m2": -7.64, "interface_energy_with_no_reservoir_J_per_m2": -5.43, "values_are": "means over the cells", "cells_without_a_result": 0, "barrier_standard_error_eV": 0.27, "barrier_standard_error_is": "from the 0.27 eV by which such a contact's cells usually scatter", "chemical_potentials_against_the_elements_eV": {"Zn": -1.64, "O": -1.64, "Mg": -0.12, "La": -0.23}, "cells": [{"contact_face": "(111)", "contact_strains_percent": [4.2, 4.2], "area_angstrom2": 36.3, "formula": "La7Mg12O37Zn31", "electron_barrier_eV": 0.12, "hole_barrier_eV": 2.38, "interface_energy_J_per_m2": -7.64, "rough_electron_barrier_at_the_opposite_face_eV": -0.3, "depth_of_the_deepest_atom_whose_bonding_differs_from_the_bulks_angstrom": 5.3, "k_mesh": [6, 6, 1], "largest_force_eV_per_angstrom": 0.042, "relaxation_settled": true, "thickest_mixed_layer_angstrom": 6.0, "contact_atoms": 19, "contact_atoms_over_3.6_angstrom_from_the_semiconductors": 1, "structure_from_the_learned_potential": {"lattice_angstrom": [[6.478, 0.0, 0.0], [-3.239, 5.61, 0.0], [-0.108, -1.8, 35.202]], "species": ["O", "Mg", "Mg", "O", "Mg", "O", "O", "O", "La", "Mg", "La", "Zn", "Zn", "Zn", "O", "O", "O", "O", "Zn", "Zn", "Zn", "Zn", "O", "O", "O", "O", "Zn", "Zn", "Zn", "Zn", "O", "O", "O", "O", "Zn", "Zn", "Zn", "Zn", "O", "O", "O", "O", "Zn", "Zn", "Zn", "Zn", "O", "O", "O", "O", "Zn", "Zn", "Zn", "Zn", "O", "O", "O", "O", "Zn", "Zn", "Zn", "Zn", "Zn", "Zn", "Zn", "Zn", "La", "O", "Mg", "O", "O", "Mg", "Mg", "O", "La", "O", "O", "Mg", "La", "O", "O", "Mg", "Mg", "Mg", "La", "Mg", "La"], "cartesian_positions_angstrom": [[2.925, 1.629, -15.448], [0.033, 5.538, -14.458], [1.618, 2.712, -14.371], [-1.479, 4.257, -14.419], [3.28, 5.314, -14.204], [0.445, 1.453, -13.355], [2.538, 3.834, -12.972], [3.603, 0.594, -12.615], [4.733, 2.663, -12.587], [1.702, 0.993, -11.817], [1.589, 4.749, -10.955], [-1.634, 4.441, -10.068], [-0.18, 2.092, -9.985], [3.335, 2.181, -9.869], [1.622, 4.68, -8.428], [-1.616, 4.655, -8.106], [-0.0, 1.884, -8.048], [3.25, 1.876, -7.974], [3.203, 5.584, -7.562], [0.044, 5.566, -7.544], [1.61, 2.881, -7.512], [-1.598, 2.818, -7.379], [-0.01, -0.008, -5.589], [4.861, 2.808, -5.452], [0.01, 5.596, -5.574], [1.615, 2.825, -5.553], [1.622, 4.683, -4.886], [3.22, 1.855, -4.904], [-1.623, 4.698, -4.896], [0.017, 1.853, -4.897], [1.619, 4.675, -2.929], [3.239, 1.87, -2.929], [-1.619, 4.675, -2.929], [0.0, 1.87, -2.929], [0.0, 0.0, -2.296], [4.858, 2.805, -2.296], [0.0, 5.61, -2.296], [1.619, 2.805, -2.296], [0.0, 0.0, -0.316], [4.858, 2.805, -0.316], [0.0, 5.61, -0.316], [1.619, 2.805, -0.316], [1.619, 4.675, 0.316], [3.239, 1.87, 0.316], [-1.619, 4.675, 0.316], [0.0, 1.87, 0.316], [1.619, 4.675, 2.296], [3.239, 1.87, 2.296], [-1.619, 4.675, 2.296], [0.0, 1.87, 2.296], [0.0, 0.0, 2.929], [4.858, 2.805, 2.929], [0.0, 5.61, 2.929], [1.619, 2.805, 2.929], [-0.037, 0.026, 4.91], [4.85, 2.759, 4.894], [0.018, 5.635, 4.902], [1.62, 2.804, 5.011], [1.602, 4.686, 5.65], [3.248, 1.869, 5.719], [-1.623, 4.662, 5.436], [-0.017, 1.882, 5.702], [-2.913, 5.419, 7.52], [-1.581, 3.287, 7.622], [-0.388, 5.384, 7.585], [4.805, 0.964, 8.229], [1.682, 2.812, 8.617], [1.369, 1.275, 10.265], [4.604, 2.975, 10.388], [4.685, 1.041, 10.386], [2.776, 3.737, 10.615], [6.328, 0.096, 10.746], [2.978, 0.232, 10.805], [-0.654, 3.994, 11.511], [1.382, 2.691, 12.361], [0.137, 0.532, 12.705], [2.95, 1.029, 12.706], [4.785, 0.791, 13.345], [-1.411, 4.761, 13.692], [1.031, 4.522, 13.997], [4.959, 2.401, 14.556], [1.559, 4.683, 15.882], [3.432, 2.037, 15.892], [-0.086, 1.882, 15.911], [-1.646, 4.908, 17.8], [1.652, 2.915, 18.239], [4.779, 1.009, 18.902]]}, "structure_relaxed_in_r2scan": {"lattice_angstrom": [[6.478, 0.0, 0.0], [-3.239, 5.61, 0.0], [-0.072, -1.761, 35.447]], "species": ["O", "Mg", "Mg", "O", "Mg", "O", "O", "O", "La", "Mg", "La", "Zn", "Zn", "Zn", "O", "O", "O", "O", "Zn", "Zn", "Zn", "Zn", "O", "O", "O", "O", "Zn", "Zn", "Zn", "Zn", "O", "O", "O", "O", "Zn", "Zn", "Zn", "Zn", "O", "O", "O", "O", "Zn", "Zn", "Zn", "Zn", "O", "O", "O", "O", "Zn", "Zn", "Zn", "Zn", "O", "O", "O", "O", "Zn", "Zn", "Zn", "Zn", "Zn", "Zn", "Zn", "Zn", "La", "O", "Mg", "O", "O", "Mg", "Mg", "O", "La", "O", "O", "Mg", "La", "O", "O", "Mg", "Mg", "Mg", "La", "Mg", "La"], "cartesian_positions_angstrom": [[2.863, 1.606, -15.479], [0.044, 5.51, -14.521], [1.593, 2.674, -14.343], [-1.51, 4.28, -14.535], [3.253, 5.282, -14.183], [0.504, 1.378, -13.289], [2.559, 3.784, -12.979], [3.624, 0.505, -12.68], [4.733, 2.61, -12.619], [1.804, 0.943, -11.824], [1.569, 4.718, -10.95], [-1.73, 4.393, -10.046], [-0.262, 2.009, -10.0], [3.37, 2.156, -9.892], [1.609, 4.686, -8.405], [-1.615, 4.668, -8.096], [-0.004, 1.89, -8.056], [3.253, 1.902, -7.973], [3.198, 5.591, -7.566], [0.035, 5.595, -7.556], [1.607, 2.882, -7.524], [-1.596, 2.831, -7.379], [-0.014, -0.004, -5.584], [4.862, 2.815, -5.446], [0.009, 5.606, -5.57], [1.613, 2.83, -5.552], [1.617, 4.688, -4.888], [3.219, 1.866, -4.907], [-1.622, 4.708, -4.898], [0.017, 1.859, -4.899], [1.619, 4.675, -2.929], [3.239, 1.87, -2.929], [-1.619, 4.675, -2.929], [0.0, 1.87, -2.929], [0.0, 0.0, -2.296], [4.858, 2.805, -2.296], [0.0, 5.61, -2.296], [1.619, 2.805, -2.296], [0.0, 0.0, -0.316], [4.858, 2.805, -0.316], [0.0, 5.61, -0.316], [1.619, 2.805, -0.316], [1.619, 4.675, 0.316], [3.239, 1.87, 0.316], [-1.619, 4.675, 0.316], [0.0, 1.87, 0.316], [1.619, 4.675, 2.296], [3.239, 1.87, 2.296], [-1.619, 4.675, 2.296], [0.0, 1.87, 2.296], [0.0, 0.0, 2.929], [4.858, 2.805, 2.929], [0.0, 5.61, 2.929], [1.619, 2.805, 2.929], [-0.056, 0.045, 4.901], [4.846, 2.765, 4.871], [0.009, 5.622, 4.893], [1.621, 2.797, 4.983], [1.599, 4.675, 5.67], [3.25, 1.87, 5.637], [-1.651, 4.659, 5.422], [-0.029, 1.903, 5.751], [-2.899, 5.341, 7.502], [-1.514, 3.275, 7.658], [-0.367, 5.4, 7.559], [4.886, 0.924, 8.219], [1.683, 2.805, 8.724], [1.367, 1.254, 10.344], [4.613, 2.984, 10.431], [4.668, 1.031, 10.337], [2.782, 3.733, 10.729], [6.305, 0.102, 10.818], [2.986, 0.228, 10.886], [-0.63, 3.97, 11.588], [1.368, 2.671, 12.442], [0.117, 0.539, 12.771], [2.992, 1.033, 12.766], [4.795, 0.789, 13.499], [-1.393, 4.768, 13.746], [1.022, 4.528, 14.145], [4.964, 2.403, 14.703], [1.6, 4.693, 16.008], [3.441, 2.101, 15.997], [-0.08, 1.894, 16.027], [-1.704, 4.988, 18.068], [1.643, 2.936, 18.46], [4.83, 1.038, 19.132]]}}], "notes_on_the_results": {"notes": ["in cell 1 one or more of the contact's atoms have at least four O neighbours, as in their oxide, which the mixed layer's thickness can miss; the barrier is that of this reacted interface", "in cell 1 the two interfaces together hold much more O than the semiconductor's formula gives, as the search could add and remove atoms; a real contact with less O to draw on could have another barrier", "at electron barriers under 0.37 eV the Fermi level is inside r²SCAN's own conduction band, whose electrons may hold the barrier up", "in its cell the two crystals have mixed, so the interface isn't abrupt: the barrier there is that of the mixed layer found, and not of the contact's own crystal and face, and the interface energy includes the heat of that reaction, as far as this thin cell and short search let it go", "the search could add or remove atoms at the chemical potentials given, as if from a reservoir, and the interface energy includes what that gained; had the two crystals been their only source, with pure elements left over, the same cells would give −5.43 J/m², or less if those elements reacted in turn"]}, "run_times": ["structure search with the learned potential PET-MAD (87 atoms): 395 s on 16 vCPUs (AMD EPYC).", "r²SCAN relaxation in our DFT code (87 atoms): 90 s on 16 vCPUs (Intel Xeon).", "r²SCAN single point in our DFT code (87 atoms): 391 s on 16 vCPUs (Intel Xeon)."]}